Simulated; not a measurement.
{"formula": "CrFe2", "space_group": "I4/mmm", "property": "relaxed structure and formation energy", "method": {"name": "r²SCAN", "program": "dft", "known_error": "On magnetic metals in our tests, it missed measured formation enthalpies by 0.08 eV per atom and volumes by 2% on average. Its competing phases and elements may have used any of our builds. Put on one zero, their energies agreed within 0.13 meV per atom in nine of ten, but about one magnetic run in fifty ended in another state."}, "notes": ["A learned potential took the relaxation's first steps, and DFT finished it. No distortion of lower symmetry was looked for, except any that an order of spins or orbitals brings, so the crystal may be unstable against one.", "The hull is built from a list of measured and predicted phases of these elements, in the same method. Most of those were relaxed by a learned potential and then loosely by DFT, which in a few left the potential's cell as it was.", "In our tests the cohesive energies of 22 transition metals missed by 0.4 eV per atom on average, and a compound carries its elements' errors in proportion.", "The states at the Fermi level are averaged over about 0.1 eV.", "The formation energy is relative to antiferromagnetic bcc Cr and ferromagnetic bcc Fe.", "r²SCAN puts the magnetic metals Cr, Fe and Co too low in energy beside many of their compounds, so one that has been made can seem unstable, most of all where that element is among its competing phases. In our tests, the formation energies of CoSb, Co₂P, Zr₂Co, HfCo₂, FeGe, FeSi and Cr₃Si lay about 0.1 to 0.2 eV per atom above measured ones, but those of Pt's alloys with Cr or Fe (CrPt₃, FePt, FePt₃ and Fe₃Pt) lay about as far below.", "r²SCAN can give a metal moments that are too large, or that the real one lacks, and can choose the wrong order."], "caution": "Some of these results are doubtful; see the notes after them.", "values": {"formation_energy_eV_per_atom": 0.177, "energy_above_hull_meV_per_atom": 177, "cohesive_energy_eV_per_atom": 4.1, "band_gap_eV": 0.0, "states_at_fermi_level_per_eV_per_atom": 0.77, "unenhanced_sommerfeld_coefficient_mJ_per_K2_per_mol_of_atoms": 1.81, "density_g_per_cm3": 7.7, "volume_Å3_per_atom": 11.76, "magnetic_order": "ferrimagnetic", "kind_of_order_is_decided_in_this_method": false, "net_moment_μB_per_formula_unit": 3.9, "dimensions_of_bonding": 3, "is_polar": false, "nearest_neighbours_Å": {"Cr–Fe": 2.48, "Fe–Fe": 2.48}, "neighbours": {"Cr": "10 Fe (8 at 2.48 and 2 at 2.82 Å) and 4 Cr at 2.89 Å", "Fe": "9 Fe (4 at 2.48, 1 at 2.82 and 4 at 2.89 Å) and 5 Cr (4 at 2.48 and 1 at 2.82 Å)"}, "lowest_mixture_of_other_formulas": [{"formula": "Fe", "share_of_atoms": 0.667}, {"formula": "Cr", "share_of_atoms": 0.333}], "energy_above_that_mixture_meV_per_atom": 177}, "structure": {"cell": {"a": 2.887, "c": 8.466}, "sites": [["Cr", "2a", 0, 0, 0], ["Fe", "4e", 0, 0, 0.3333]], "relaxed_in": "r²SCAN", "before_relaxation": {"source": "a calculated one from the Alexandria database", "space_group": "I4/mmm", "cell": {"a": 2.868, "c": 8.34}, "sites": [["Cr", "2a", 0, 0, 0], ["Fe", "4e", 0, 0, 0.3338]]}}, "notes_on_the_results": {"notes": ["Another structure of this formula, one from Alexandria in space group P-3m1, lies 13 meV per atom above the crystal.", "The magnetic order is undecided, since the lowest states are too close to rank with confidence."]}, "run_times": {"relaxation_and_ground_state": ["The learned potential PET-OMat, first guess at the structure, which DFT may not use (3 atoms): 8 s on 4 vCPUs (Intel Xeon).", "r²SCAN single point, 2 runs (3 atoms, spin-polarised): 7 s (243 k-points) and 46 s (800 k-points, light settings) on 4 vCPUs (Intel Xeon).", "r²SCAN relaxation, 4 runs (spin-polarised): from 12 s (3 atoms, 1,125 k-points, 7 steps) to 34 s (6 atoms, 486 k-points, 6 steps) on 4 vCPUs (Intel Xeon), summing to 86 s.", "r²SCAN relaxation, 4 runs (spin-polarised): from 11 s (6 atoms, 640 k-points, 9 steps) to 17 s (3 atoms, 6,561 k-points, 7 steps) on 16 vCPUs, summing to 52 s.", "r²SCAN single point, 17 runs (light settings): from 4 s (3 atoms, 800 k-points, spin-polarised) to 17 s (6 atoms, 576 k-points, spin-polarised) on 4 vCPUs (Intel Xeon), summing to 2.2 min.", "r²SCAN single point with band energies (3 atoms, 6,561 k-points, bands at 545 k-points, spin-polarised): 8 s on 16 vCPUs (Intel Xeon).", "Together these used 35 vCPU-minutes."]}}